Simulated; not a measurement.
{"film": "amorphous SiO₂ of ordinary density, built by bond switching", "gas": "NO", "method": "Plane-wave PAW DFT in VASP 6.6.1, at Γ, in fixed periodic cells with one neutral molecule or atom of the gas. The learned potential PET-MAD-S 1.6, with D3, proposed the sites and paths, and chose the optimiser's steps. It knows no spin, so it was shown N₂ in place of NO. The search can therefore miss places where NO takes an electron from the film or reacts with it. Any structure here was then relaxed on r²SCAN+rVV10's own forces, with a cutoff of 400 eV and VASP's standard PAW datasets for most non-metals. Those settings also gave the vibrations, and leave multiple bonds such as N₂'s about 1% too long. Energies are single points at those structures, with more accurate datasets and a cutoff of 600 eV, in r²SCAN+rVV10, rev-vdW-DF2, PBE0-D3(BJ) and r²SCAN. The last lacks long-range dispersion, and any of them may prefer another site or path than the first's. NO is held in its doublet, and DFT tried it both ways round at each proposed place. Energies have no zero-point or thermal term, unless they say so.", "cells": "The film is modelled by 5 periodic cells, with no surface, which were chosen from 12 for a low energy and a wide gap. Each was built from chosen groups, with no dangling bond, by Wooten, Winer and Weaire's bond switching on our own rough springs, at a chosen 2.2 g/cm³, so its chemistry is assumed, and a deposited film has more defects. The learned potential PET-MAD-S 1.6 then relaxed each, with or without a brief anneal, and kept whichever of 50 or more local disturbances lowered it, and r²SCAN+rVV10 relaxed it to zero stress. This case tried 5 of them, with their atoms relaxed again in VASP.", "check_against_measurements": "This case has no verdict of its own. r²SCAN+rVV10's medians, with zero-point energy, were compared with measurements by marks that were set beforehand. For He, Ne, H₂, O₂, Ar and N₂ in plain, melt-quenched amorphous SiO₂ they're 0.07 eV from silica glass's heats of solution on average, and five bind too strongly. That passes the mark of 0.1 eV, but is 64% of their mean size, so it shows little more than that they're small. SiO₂ of ordinary density that was built by bond switching does the same.", "known_errors": "These are in r²SCAN+rVV10, with percentages of the values' mean size. A case's cells scatter by 0.12 eV (33%) on average, as a standard deviation, so a median of five is itself rough. In cells of 22 films, nearly all of light elements, eight k-points, relaxing at the final settings, or single points in a second code (our DFT code) each moved the value by at most 0.006 eV (under 2%) on average, as did eight copies of the cell with one molecule, in the learned potential. A harder search from another seed found a site more than 0.05 eV lower in 1 of 30 cells, by 0.38 eV (57% of that one).", "film_alone": {"atoms_in_a_cell": {"Si": 36, "O": 72}, "density_g_per_cm3": 2.24, "median_gap_at_Γ_eV": {"r²SCAN+rVV10": 6.28, "rev-vdW-DF2": 5.5, "PBE0-D3(BJ)": 8.31, "r²SCAN": 6.41}}, "definitions": "A cell's energy of solution is that of moving one molecule or atom from the vacuum to the lowest site found in that cell, and is negative where it binds. The gas has to stay whole, with no new covalent bond, though it may bind to a metal's ion, and H₂O, NH₃, HF and H₂ to any cation. The potential relaxed it from dozens of starts in each cell, and r²SCAN+rVV10 from the lowest few of those. A real film also has rare sites that cells so small lack, which could hold the first of a gas more tightly. The gas's vibrations are harmonic, with the film held. One whose force constant is negative or under 0.05 eV/Å² is listed as soft, and is raised to that wherever it's used. The film's strain energy is that of its atoms as they stand, with the gas taken away, minus the relaxed film's. Two of the film's atoms count as bonded up to 0.33 Å beyond their covalent radii's sum, but not a metal to a metal, Si or Ge, nor two cations that only share an edge. A bond is listed as broken or made only if their distance also changes by more than 0.5 Å.", "cells_with_a_value": 5, "free_gas_in_r²SCAN+rVV10": {"bonds_Å": [1.165], "wavenumbers_per_cm": [1990]}, "median_energy_of_solution_eV": {"r²SCAN+rVV10": -0.36, "rev-vdW-DF2": -0.3, "PBE0-D3(BJ)": -0.27, "r²SCAN": -0.12}, "methods_with_dispersion_agree": {"on_the_sign": true, "spread_eV": 0.09, "as_a_percent_of_r²SCAN+rVV10's": 25}, "r²SCAN+rVV10's_median_with_the_gas's_zero-point_energy_eV": -0.33, "by_cell": {"cell 1": {"energy_above_the_free_gas_eV": {"r²SCAN+rVV10": -0.36, "rev-vdW-DF2": -0.32, "PBE0-D3(BJ)": -0.29, "r²SCAN": -0.14}, "r²SCAN+rVV10": {"zero-point_energy_above_the_free_gas's_eV": 0.02, "gas's_wavenumbers_per_cm": ["soft", 60, 70, 90, 130, 1990], "gas's_bonds_Å": [1.164], "nearest_contacts_Å": "N···O 3.05, N···O 3.11, O···O 3.15, N···O 3.20, N···O 3.23, N···O 3.23", "gas's_Bader_charge": -0.01, "gas's_share_of_its_free_spin": 0.97, "from_its_centre_to_the_untouched_film's_nearest_atom_Å": 3.14, "film's_largest_move_Å": "O 0.03", "film's_strain_energy_eV": 0.0, "film's_bonds_changed": "none", "gas's_atoms_from_its_centre_Å": "N -0.25 -0.57 0.06; O 0.22 0.50 -0.05", "film's_atoms_within_4_Å_of_that_centre": "O -1.34 0.49 -2.80; O 0.73 -0.05 3.10; O 1.87 -1.41 -2.18; O -1.79 0.73 2.59; O -0.64 -2.01 -2.59; O 2.92 -0.60 1.63; O -1.07 -2.52 2.34; O -1.57 3.24 -0.53; Si 2.01 -1.01 2.90; Si -1.73 -1.02 -3.23; Si 0.86 -2.59 -2.68; Si -0.68 0.44 3.74; O 1.49 -2.53 2.69"}}, "cell 2": {"energy_above_the_free_gas_eV": {"r²SCAN+rVV10": -0.32, "rev-vdW-DF2": -0.3, "PBE0-D3(BJ)": -0.29, "r²SCAN": -0.12}, "r²SCAN+rVV10": {"zero-point_energy_above_the_free_gas's_eV": 0.02, "gas's_wavenumbers_per_cm": [30, 50, 60, 70, 100, 1990], "gas's_bonds_Å": [1.165], "nearest_contacts_Å": "O···O 3.16, O···O 3.17, N···O 3.22, O···O 3.31, O···O 3.34, N···O 3.35", "gas's_Bader_charge": -0.01, "gas's_share_of_its_free_spin": 0.99, "from_its_centre_to_the_untouched_film's_nearest_atom_Å": 3.2, "film's_largest_move_Å": "O 0.04", "film's_strain_energy_eV": 0.0, "film's_bonds_changed": "none", "gas's_atoms_from_its_centre_Å": "N 0.36 0.13 0.49; O -0.32 -0.11 -0.43", "film's_atoms_within_4_Å_of_that_centre": "O -2.58 1.62 0.95; O 2.43 -1.98 -1.09; O -0.25 -1.74 3.04; O -0.98 -2.76 -2.04; O 0.00 -0.91 -3.62; O 3.47 0.47 -1.49; O 2.77 2.68 -0.14; O -3.77 0.25 -0.88; O -2.42 -0.71 -2.95; O 1.88 2.17 -2.66; Si -3.51 1.76 -0.38; O 0.79 -3.85 -0.41; Si -1.30 -1.80 -3.28; O 3.27 1.20 1.89; O 1.67 0.05 3.59"}}, "cell 3": {"energy_above_the_free_gas_eV": {"r²SCAN+rVV10": -0.36, "rev-vdW-DF2": -0.26, "PBE0-D3(BJ)": -0.26, "r²SCAN": -0.12}, "r²SCAN+rVV10": {"zero-point_energy_above_the_free_gas's_eV": 0.03, "gas's_wavenumbers_per_cm": [50, 90, 110, 130, 130, 1980], "gas's_bonds_Å": [1.165], "nearest_contacts_Å": "N···O 2.82, N···O 2.93, O···O 3.08, O···O 3.13, O···O 3.14, O···O 3.16", "gas's_Bader_charge": -0.01, "gas's_share_of_its_free_spin": 0.99, "from_its_centre_to_the_untouched_film's_nearest_atom_Å": 2.8, "film's_largest_move_Å": "O 0.06", "film's_strain_energy_eV": 0.01, "film's_bonds_changed": "none", "gas's_atoms_from_its_centre_Å": "N 0.40 0.34 0.34; O -0.35 -0.30 -0.30", "film's_atoms_within_4_Å_of_that_centre": "O -1.81 1.95 1.01; O 2.18 -1.96 -0.05; O -1.31 -1.32 2.51; O 0.20 1.46 -2.83; O -3.22 -0.31 1.02; O -0.03 -3.39 0.36; O -0.60 -0.93 -3.30; O 3.60 0.16 -0.41; Si -2.71 -1.63 1.79; Si 1.42 -3.34 -0.34; O 1.16 -1.09 3.31; O 2.45 2.21 -1.67; Si -3.30 1.29 1.10; Si -0.37 -0.78 3.69; O -2.55 -2.74 0.65; O -1.47 -3.02 -1.79; Si -0.89 0.62 -3.67; Si -1.51 -3.54 -0.27; O 2.90 0.74 2.59; Si 3.70 -1.42 -0.23; O -0.54 0.83 3.87"}}, "cell 4": {"energy_above_the_free_gas_eV": {"r²SCAN+rVV10": -0.38, "rev-vdW-DF2": -0.3, "PBE0-D3(BJ)": -0.27, "r²SCAN": -0.13}, "r²SCAN+rVV10": {"zero-point_energy_above_the_free_gas's_eV": 0.03, "gas's_wavenumbers_per_cm": [40, 80, 90, 100, 160, 1980], "gas's_bonds_Å": [1.166], "nearest_contacts_Å": "N···O 2.77, N···O 2.91, O···O 3.07, O···O 3.23, N···O 3.25, N···O 3.25", "gas's_Bader_charge": -0.02, "gas's_share_of_its_free_spin": 0.99, "from_its_centre_to_the_untouched_film's_nearest_atom_Å": 3.0, "film's_largest_move_Å": "O 0.03", "film's_strain_energy_eV": 0.0, "film's_bonds_changed": "none", "gas's_atoms_from_its_centre_Å": "N 0.10 -0.13 -0.60; O -0.08 0.12 0.53", "film's_atoms_within_4_Å_of_that_centre": "O -2.35 -0.69 -1.77; O 2.96 0.36 -0.62; O 0.35 -3.18 0.49; O -2.82 1.64 -0.63; O -1.41 2.77 1.31; O -2.01 -2.38 1.40; O 1.70 2.51 -1.61; O 2.92 -0.89 1.59; O 2.58 -2.29 -0.58; O -0.75 3.25 -1.13; Si 3.38 -1.05 0.05; Si -2.00 2.96 -0.19; O -2.66 -0.02 2.46; Si -1.25 -3.40 0.40; Si -2.07 -1.51 2.77; O -1.79 -3.15 -1.11; Si -3.50 0.40 -1.41; Si -2.05 -2.18 -2.35; Si 3.04 1.61 -1.65; O -0.61 -1.59 3.45; Si 0.41 3.26 -2.22; Si 1.69 -3.61 -0.31"}}, "cell 5": {"energy_above_the_free_gas_eV": {"r²SCAN+rVV10": -0.35, "rev-vdW-DF2": -0.29, "PBE0-D3(BJ)": -0.27, "r²SCAN": -0.11}, "r²SCAN+rVV10": {"zero-point_energy_above_the_free_gas's_eV": 0.03, "gas's_wavenumbers_per_cm": [60, 70, 80, 110, 120, 1980], "gas's_bonds_Å": [1.166], "nearest_contacts_Å": "O···O 2.92, N···O 2.95, N···O 3.12, O···O 3.13, N···O 3.20, O···O 3.21", "gas's_Bader_charge": -0.01, "gas's_share_of_its_free_spin": 0.99, "from_its_centre_to_the_untouched_film's_nearest_atom_Å": 3.1, "film's_largest_move_Å": "O 0.04", "film's_strain_energy_eV": 0.0, "film's_bonds_changed": "none", "gas's_atoms_from_its_centre_Å": "N 0.59 -0.19 -0.06; O -0.52 0.16 0.05", "film's_atoms_within_4_Å_of_that_centre": "O -0.56 -1.83 -2.45; O -0.63 1.70 2.54; O -0.75 -2.18 2.12; O 1.92 1.29 2.11; O 0.08 0.69 -3.10; O -2.44 -0.28 2.64; O -2.51 1.76 -1.89; Si -0.72 -0.64 -3.54; Si 0.83 2.34 2.72; O -3.40 -0.69 -1.35; Si -2.33 -1.85 2.25; O 1.93 -2.50 -2.02; O -2.97 -2.16 0.81; O 2.55 1.12 -2.55; O 3.08 -2.21 0.50; O 3.21 2.14 -0.14; Si -1.58 0.81 3.48; Si 0.44 -3.10 -2.41; Si 1.29 1.71 -3.35"}}}, "run_times": ["r²SCAN+rVV10 relaxation and vibrations of the free gas, in VASP (2 atoms): 623 s on 16 vCPUs (Intel Xeon).", "single points in r²SCAN+rVV10, then rev-vdW-DF2, then r²SCAN, then PBE0-D3(BJ), in VASP, 16 runs (2 to 110 atoms): 379 to 4,084 s each on 16 vCPUs (AMD EPYC, Intel Xeon).", "r²SCAN+rVV10 relaxation of the film alone, in VASP, 6 runs (108 atoms): 242 to 723 s each on 16 vCPUs (AMD EPYC, Intel Xeon).", "the search for sites and paths with the learned potential PET-MAD-S 1.6, 5 runs (110 atoms): 1,790 to 3,266 s each on 16 vCPUs (AMD EPYC, Intel Xeon).", "r²SCAN+rVV10 relaxation of the gas at a site, in VASP, 36 runs (110 atoms): 275 to 2,506 s each on 16 vCPUs (AMD EPYC, Intel Xeon).", "r²SCAN+rVV10 search for the saddle at a top, in VASP, 18 runs (110 atoms): 867 to 8,885 s each on 16 vCPUs (AMD EPYC, Intel Xeon).", "r²SCAN+rVV10 relaxations from both sides of the highest top, in VASP, 6 runs (110 atoms): 1,613 to 5,057 s each on 16 vCPUs (AMD EPYC, Intel Xeon).", "single points in r²SCAN+rVV10, in VASP, 10 runs (108 atoms): 192 to 372 s each on 16 vCPUs (AMD EPYC, Intel Xeon).", "r²SCAN+rVV10 vibrations of the gas in the held film, in VASP, 10 runs (110 atoms): 1,292 to 3,482 s each on 16 vCPUs (AMD EPYC, Intel Xeon)."]}